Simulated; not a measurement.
{"formula": "ScGa7N8", "space_group": "Cm", "property": "point defect", "of": {"defect": "Mg on Sc's site"}, "method": {"name": "r²SCAN supercell at one k-point, searched from several starting structures in PBEsol, relaxed in VASP, given its energies by single points in our DFT code, corrected for its size, and set against HSE06's band edges, with VASP's changes of energy in a larger supercell of 128 atoms", "program": "VASP 6.6.1 for the supercells' structures, with our DFT code for their energies, our DFT code for the band edges and the permittivity, and pydefect 0.10.1 for the correction", "known_error": "Twenty-four acceptors' levels were 0.26 eV from measured ones on average, and mostly too deep, and localised holes were up to 0.8 eV too deep; formation energies were 0.5 eV off for Schottky and Frenkel pairs, nearly all in halides, and a like calculation of neutral oxygen vacancies was 0.8 eV off; those tests had no larger supercell, with which 21 acceptors' error fell from 0.22 to 0.16 eV. All those tests but the oxygen vacancies' had VASP's energies for the supercells, and not our DFT code's. The cells weren't relaxed again in our DFT code, which would usually change the energies only slightly."}, "notes": ["Charges from +1 to −1 were calculated, in a supercell of 64 atoms whose images lie 10.0 Å apart. There, at one mean-value k-point, away from Γ, VASP relaxed eleven defect structures with PBEsol, and then, with r²SCAN, the best at each charge that the defect held. A relaxation stops, often at its first step in the second functional, once it is predicted to gain under 4 meV more in the first or 8 meV in the second, and that gain is counted. One that runs out of steps may have up to 50 meV left. The size correction (after Kumagai and Oba) uses a static permittivity of 10.1 to 11.2 by axis.", "The remaining notes are on the crystal's structure and ground state.", "The gap in r²SCAN is typically 20 to 30% too narrow, by our tests."], "caution": "Some of these results are doubtful; see the notes after them.", "values": {"host_band_gap_eV": 3.38, "stable_charges": [0, -1], "further_charges_may_be_stable": true, "transition_levels": [{"charges": "0/-1", "above_valence_band_eV": 0.67, "below_conduction_band_eV": 2.71, "kind": "hole localised at the defect"}], "formation_energy_with_fermi_level_at_valence_band_top_eV": {"0": 0.97, "-1": 1.65}, "formation_energy_with_fermi_level_in_mid_gap_eV": -0.04, "growth_for_these_energies": {"favours_the_defect": "most", "chemical_potentials_from_elements_at_0_K_eV": {"Mg": -0.85, "Sc": -3.33}, "in_equilibrium_with": ["the phases into which the crystal would decompose, in its place", "N₂ gas at 1000 K and 1 bar", "solid GaN from the Materials Project", "solid Mg₃N₂ from the Materials Project"]}, "unpaired_electrons": {"0": 1, "-1": 0}}, "structure": {"cell": {"a": 10.434, "b": 6.445, "c": 7.64, "beta": 133}, "sites": [["Sc", "2a", 0, 0, 0], ["Ga", "2a", 0.0884, 0, 0.6671], ["Ga", "2a", 0.504, 0, 0.0043], ["Ga", "2a", 0.5812, 0, 0.6645], ["Ga", "4b", 0.2518, 0.2526, 0.5012], ["Ga", "4b", 0.338, 0.248, 0.1709], ["N", "2a", 0.1984, 0, 0.9997], ["N", "2a", 0.2771, 0, 0.6679], ["N", "2a", 0.6937, 0, 0.0023], ["N", "2a", 0.7623, 0, 0.6538], ["N", "4b", 0.027, 0.2599, 0.1763], ["N", "4b", 0.4406, 0.2518, 0.5021]], "relaxed_in": "r²SCAN", "starting_structure": "an ordered model of a disordered alloy, made by putting other elements into a structure from the Materials Project or the Crystallography Open Database and relaxing it with the learned potential PET-OMat"}, "ground_state": {"method": "r²SCAN", "program": "our DFT code", "energy_above_hull_meV_per_atom": 71, "magnetic_order": "none"}, "notes_on_the_results": {"notes": ["Aligned by the mean electrostatic potential, HSE06's valence-band top lies 0.53 eV below r²SCAN's, and its conduction-band bottom 0.28 eV above r²SCAN's, whose gap is 2.56 eV with the supercell's settings. Unless it is said below, a deep level stays put while those edges move, so its depth changes by that edge's shift.", "The formation energies and levels are from single points in our DFT code with r²SCAN, at the same k-point, on the structures that VASP relaxed: the perfect cell's and the defect's at charges of +1, 0 and −1, and also as the trapped hole distorts it. The elements' energies are our DFT code's too, as the chemical potentials are. The structures, the spins, the orbitals that decide which states count, the changes in the larger supercell and the relaxation that follows a capture are VASP's. So are r²SCAN's own gap and band edges above.", "With r²SCAN, VASP also relaxed the states that are stable or nearly so in a larger supercell, of 128 atoms whose images lie 12.3 Å apart, and corrected them likewise. That changed their energies by −0.01 eV at 0 with the hole trapped and −0.03 eV at −1. The results include those changes, while the structures, the relaxation that follows a capture and any other state's energy are the first cell's. Counting from the valence-band top, the first cell alone gave (0/−1) at 0.69 eV.", "At the level (0/−1) the hole is localised on a single N (one with 3 Ga and 1 Mg neighbours). Its energy is taken from the orbital that it empties, in the distorted cell with that orbital filled, since r²SCAN would spread it out, and moves with the valence-band top from r²SCAN to HSE06. It isn't known whether the defect can turn positive, since no starting structure put a second hole into the first one's distortion.", "At a charge of −1, it has 4 N at 2.02 to 2.05 Å, where Sc had 4 N at 2.04 to 2.07 Å. At a charge of 0 the defect has the localised hole. 42% of its orbital is on one N, with 14% in all on two more N nearby. The first N's 3 bonds to Ga, of 1.92 Å, lengthen by 0.04 Å, and its bond to Mg, of 2.03 Å, lengthens by 0.10 Å.", "These energies put the crystal 71 meV per atom above its competing phases of other formulas, so it is taken as level with them, which narrows the chemical potentials' range or fixes them.", "The following capture's numbers are only for information, and aren't settled, since the carrier is loosely trapped, and in GaN such a one's emission came out 0.8 eV too low. At a charge of 0 the defect can capture an electron from the conduction-band bottom, which frees 2.71 eV. The atoms then move, by 1.1 amu^½ Å in mass-weighted distance, and give 0.40 eV to phonons, so the emission peaks at 2.31 eV. Of that relaxation, 0.15 eV is the correction for the cell's size, mostly for the ions' polarisation beyond it. The motion and its forces are only those within the cell. By the forces that set off that motion, the phonons' mean energy is 61 meV, and so the Huang–Rhys factor is 6.6. That makes the band 0.37 eV wide at half its height in the cold, and 0.41 eV at 300 K. The two states' parabolas cross 3.3 eV up, which is the classical barrier to capture without light. Any error in HSE06's gap passes into these energies.", "N₂ is taken as no richer than at 1000 K and 1 bar, and all else is at 0 K. With the Fermi level less than 1.74 eV below the conduction-band bottom its energy is below zero, so it would form until it had pushed the Fermi level back. No growth is in equilibrium with so unstable a crystal. Its own atoms' chemical potentials are on average 0.07 eV higher than those that are used, and one element's may be several times that, which would shift the formation energies, but not the levels.", "In GaN, two holes that spread as far over their neighbours as this one still came out about 0.2 eV too deep in the larger supercell. Only the nearest neighbours are listed, so longer bonds may be left out. HSE06 often makes so wide a gap too narrow, by a few tenths of an eV or, in the widest, by over 2 eV, so levels may lie further from one edge or both than is given, and one just inside the true gap may be missed. The edges' error also passes into the formation energies of charged states, and of those with a shallow or localised carrier."]}, "run_times": {"this_property": ["Our DFT code, r²SCAN single point, 6 runs: from 11 s (16 atoms, 45 k-points) to 1.7 min (64 atoms, 1 k-point, spin-polarised) on 4 vCPUs (Intel Xeon), summing to 4.2 min.", "Our DFT code, HSE06 single point with band energies (16 atoms, 45 k-points, bands at 5 k-points): 92 s on 16 vCPUs (AMD EPYC).", "Our DFT code, r²SCAN single point with band energies, 2 runs (16 atoms, 100 k-points): 21 s (bands at 4 k-points) and 43 s (bands at 14 k-points) on 4 vCPUs.", "Our DFT code, r²SCAN DFPT Γ-point phonons, permittivity and Born charges with their ground state (16 atoms, 96 k-points, further k-points of its own for the field's response): 2.6 min on 4 vCPUs (AMD EPYC 9R45).", "pydefect, finite-size charge corrections, 20 runs: 2 to 4 s each on 4 vCPUs, summing to 49 s.", "Its runs, timed or not, include those on the perfect crystal, and any on an element, but not those behind its hull of competing phases."]}}